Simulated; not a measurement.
{"formula": "Y2ScZrP4", "space_group": "P2/m", "property": "electric field gradients and quadrupole couplings", "method": {"name": "r²SCAN", "program": "dft", "known_error": "In our tests on 74 crystals, 83 quadrupole couplings of various elements lay typically 10% from the measured ones, and within 25% four times in five, though small ones can be far off."}, "notes": ["The gradients are for atoms at rest. Vzz is the tensor's principal value of largest size. A coupling is the size of eQVzz/h, for the isotope's tabulated quadrupole moment Q (Stone, IAEA, INDC(NDS)-0833, 2021). A site's number counts its element's sites in the structure's order."], "caution": "Some of these results are doubtful; see the notes after them.", "structure": {"cell": {"a": 6.707, "b": 3.871, "c": 6.721, "beta": 109.34}, "sites": [["Y", "1a", 0, 0, 0], ["Y", "1e", 0.5, 0.5, 0], ["Sc", "1f", 0, 0.5, 0.5], ["Zr", "1g", 0.5, 0, 0.5], ["P", "2m", 0.2454, 0, 0.734], ["P", "2n", 0.2556, 0.5, 0.2657]], "relaxed_in": "r²SCAN", "starting_structure": "a calculated one from the Alexandria database"}, "values": {"sites": {"Y1": {"Vzz_1e21_V_per_m2": 0.53, "asymmetry": 0.58}, "Y2": {"Vzz_1e21_V_per_m2": 0.53, "asymmetry": 0.47}, "Sc": {"Vzz_1e21_V_per_m2": 0.37, "asymmetry": 0.74, "Vzz_axis": "along a", "isotope": "45Sc", "quadrupole_coupling_size_MHz": 1.98, "highest_NQR_line_MHz": 0.4}, "Zr": {"Vzz_1e21_V_per_m2": 1.06, "asymmetry": 0.46, "isotope": "91Zr", "quadrupole_coupling_size_MHz": 4.5, "highest_NQR_line_MHz": 1.3}, "P1": {"Vzz_1e21_V_per_m2": 0.03}, "P2": {"Vzz_1e21_V_per_m2": 0.14, "asymmetry": 0.75}}}, "ground_state": {"method": "r²SCAN", "program": "dft", "energy_above_hull_meV_per_atom": 8, "magnetic_order": "none"}, "notes_on_the_results": {"notes": ["At Y1, Y2, Zr, P1 and P2, a coarser mesh of k-points may change the gradient by up to a quarter, or by 0.04 × 10²¹ V/m² where it is small.", "At P1 the asymmetry comes out as 0.80. Only Vzz is given as a value, and it shows only that the gradient is near zero, since in a metal so small a one may be mostly the k-mesh's noise.", "Where the asymmetry is near 1, Vzz's sign and axis say little."]}, "run_times": {"this_property": ["r²SCAN single point with electric field gradients, 2 runs (8 atoms): 11 s (1,056 k-points) and 22 s (2,448 k-points) on 16 vCPUs (AMD EPYC)."]}}